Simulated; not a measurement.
{"formula": "La5Sc", "space_group": "Cmmm", "property": "Bader charges", "method": {"name": "r²SCAN, with Bader's analysis of the density", "program": "our DFT code", "known_error": "In our tests on over 100 crystals, our DFT code's and VASP's mean charges of an element differed by 0.01 e in the median, and by about 0.3 e at most, in perchlorates, where our DFT code's match a calculation with all the electrons."}, "notes": ["A Bader charge is not an oxidation state: in a salt it's usually smaller, and in an alloy it also counts how the atoms share the space.", "Our own script averages the atoms' charges, and gives any maximum of the density on a bond between two like atoms of a non-metal or metalloid to those atoms.", "Electrons between the atoms, as in an electride, count as an atom's unless the density has a maximum there.", "The remaining notes are on the crystal's structure and ground state.", "r²SCAN can give a metal moments that are too large, or that the real one lacks, and can choose the wrong order."], "caution": "The crystal's structure or ground state is in some doubt; see the notes after the results.", "structure": {"cell": {"a": 5.228, "b": 15.642, "c": 5.222}, "sites": [["La", "2a", 0, 0, 0], ["La", "4i", 0, 0.3347, 0], ["La", "4j", 0, 0.1657, 0.5], ["Sc", "2c", 0.5, 0, 0.5]], "relaxed_in": "r²SCAN", "starting_structure": "a calculated one from the Alexandria database"}, "values": {"mean_charges_e": {"La": 0.04, "Sc": -0.21}, "mean_basin_volumes_Å3": {"La": 36.3, "Sc": 32.0}}, "ground_state": {"method": "r²SCAN", "program": "our DFT code", "energy_above_hull_meV_per_atom": 35, "magnetic_order": "ferromagnetic", "kind_of_order_is_decided_in_this_method": false}, "notes_on_the_results": {"notes": ["The remaining notes are on the crystal's structure and ground state.", "The magnetic order is undecided, since the lowest states are too close to rank with confidence."]}, "run_times": {"this_property": ["Our DFT code, r²SCAN single point with Bader charges (6 atoms, 400 k-points, spin-polarised): 2.0 min on 4 vCPUs (AMD EPYC)."]}}